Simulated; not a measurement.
{"film": "amorphous In–Ga–Zn oxide (In:Ga:Zn = 2:1:1)", "defect": "two H in an oxygen vacancy", "method": "Plane-wave PAW DFT in VASP 6.6.1, with the potentials In_d, Ga_d_GW, Zn, O and H, at 450 eV, in a periodic amorphous cell of about 72 metal atoms, made self-consistent at the one k-point (¼, ¼, ¼). Each run begins with a rough one in PBEsol, which in a charged cell gives a BRMIX warning, as it starts from neutral atoms. Every run is a single point at a structure that r²SCAN relaxed in our DFT code, in a cell that a learned potential had quenched. A defect's structure is a minimum from a search about one site. It needn't be the lowest there, nor its charge the stable one. The cell has one defect for about 100 O, and a uniform background cancels any charge. Its O are matched to the perfect film's by the least movement, which also names any vacant site, and a distance from the defect is from the nearest of that site and its H. r²SCAN and LAK are meta-GGAs, and HSE06 is a screened hybrid. A quadrupole coupling, as NMR sees it, is C_Q = eQV_zz/h, where V_zz is the largest principal value in size of the electric field gradient at the nucleus, with the atoms at rest and no spin. η is that tensor's asymmetry, from 0 to 1, and near 1 the sign of C_Q means little. Q is 2.85783 for ²H, −25.58 for ¹⁷O, 772 for ¹¹⁵In, 107 for ⁷¹Ga and 122 for ⁶⁷Zn, in mb (Pyykkö, Mol. Phys. 116, 1328, 2018), the last good to 8%. The cores are frozen, so their polarisation is left out. The atoms described are any H, any hydroxyl's O, the nearest metal to any H on metal and, where electrons are trapped, the nearby metal or pair of metals whose spheres gain most s electrons in r²SCAN. Beside an H, those must also match the metals that hold the electrons in our DFT code. If that leaves no O or no metal, the most changed one is added, which is that within 4 Å whose 1s level the defect moves most, up or down. In, Ga and Zn count as bonded to O within 2.65, 2.35 and 2.5 Å, and to H within 2.45, 2.2 and 2.25, and H to O within 1.3.", "film's_making": "The film is modelled by 8 cubic, periodic and stoichiometric cells of 171 atoms, with no surface and no hydrogen of their own. A learned potential cooled each from a melt, at 10 K/ps from 1,900 to 700 K, at no pressure. r²SCAN relaxed the cells to zero pressure, though a cube keeps a shear stress of about 1 GPa, and aged them: it put a vacancy (neutral, and +2) or a proton at each O, or a hydride beside each metal atom, relaxed, undid that and relaxed again, and kept any form that was over 0.04 eV lower with no O–O or metal–metal bond. A wider search can still find lower ones. A sputtered or ALD film isn't made so, and its structure may differ.", "known_errors": "Against PySCF's r²SCAN with all electrons in 11 small molecules, the gradients at In, Ga and Zn were on average 10 to 12% too small with the usual potentials, and 2 to 4% with semicore ones, which free the next s and p shells. With either they were about 4% too small at O, and 3% too large at H. In four cells of amorphous InGaZnO₄, semicore potentials raised In's by 10%, Ga's by 9% and Zn's by 4%. No value here is corrected for that. In five defects' cells with the usual potentials, a cutoff of 600 eV or four k-points moved an element's in r²SCAN by under 1% on average. No larger cell was tried, and no second code has repeated a film.", "lab_check": "Against seven measured couplings of Zn, Ga and O in crystalline oxides and hydroxides, r²SCAN's median miss was 20%, which misses our bar of 15%, LAK's 20% and HSE06's 18%. r²SCAN's were 20 to 26% too small at three Ga, 43% at the one Zn, and up to 17% too large at three O. With semicore potentials, which we tried afterwards, its median miss was 18%. We found none at In or H, or in a film.", "series": "Quadrupole couplings: pairs of H in oxygen vacancies in amorphous In–Ga–Zn oxide (In:Ga:Zn = 2:1:1)", "cell": {"name": "cell 7, site 160", "atoms_with_no_defect": "In36 Ga18 Zn18 O99", "side_Å": 13.11, "film's_density_g/cm³": 6.1}, "charge": "+2", "hydrogen_is": "one H on metal and a hydroxyl", "metals_about_the_vacant_site_in_the_perfect_film": "Ga2Zn", "atoms_within_4_Å_of_the_defect_or_described_below,_by_their_numbers_in_this_cell,_xyz_in_Å": "the vacant site: -0.33 -0.08 -0.20; H 170: 0.00 0.00 0.00; H 171: 0.06 -1.02 -3.33; O 168: -0.22 -1.50 -2.49; Ga 42: 1.44 -0.78 0.03; O 121: 0.06 0.22 -4.48; Ga 37: -1.21 1.38 0.27; Zn 65: -1.10 -1.60 0.99; O 145: -1.63 0.86 -1.68; Ga 41: -1.93 -0.93 -1.99; O 143: 0.58 -2.48 -0.06; O 122: -2.23 0.29 1.46; O 101: 0.27 2.41 0.85; Ga 46: 0.45 -3.22 -1.96; O 141: -2.27 -1.88 -0.46; O 123: 1.07 1.87 -1.71; O 130: 2.26 -0.24 1.57; Ga 48: -1.08 -0.31 -5.78; In 6: -0.21 1.91 -3.32; O 156: 0.23 -3.96 -3.71; O 127: -0.23 -1.44 2.67; O 74: 2.88 0.02 -3.78; O 139: 2.86 -0.49 -1.11; Zn 60: 3.10 -1.59 -2.84; O 151: -1.13 -2.19 -6.09; O 93: 2.27 -3.26 -2.25; O 77: -3.30 -1.51 -3.07; O 132: 1.95 -1.39 -6.18; Ga 53: -0.72 -3.85 -5.22; O 147: -2.48 2.70 0.04; Ga 44: 2.56 0.22 -5.52; Ga 45: 0.89 3.37 -0.68; Zn 62: 2.76 1.23 -2.32; O 152: -2.61 0.62 -5.49; In 22: -1.67 -0.19 3.57; In 35: 1.89 -1.71 3.04", "nuclei": [{"nucleus": "²H of atom 170", "is": "an H on metal", "neighbours_(and_how_many_O_each_metal_has)": "Ga at 1.64 Å (3 O), Ga at 1.86 Å (4 O), Zn at 2.18 Å (4 O); nearest O at 2.49 and 2.55 Å", "C_Q_MHz": {"r²SCAN": 0.083, "LAK": 0.086, "HSE06": 0.086}, "η": {"r²SCAN": 0.16, "LAK": 0.16, "HSE06": 0.16}}, {"nucleus": "²H of atom 171", "is": "a hydroxyl's H", "neighbours_(and_how_many_O_each_metal_has)": "nearest O at 1.004 and 1.69 Å; its O has Ga at 1.87 Å (4 O), Ga at 1.92 Å (5 O)", "C_Q_MHz": {"r²SCAN": 0.187, "LAK": 0.186, "HSE06": 0.187}, "η": {"r²SCAN": 0.09, "LAK": 0.09, "HSE06": 0.09}}, {"nucleus": "¹⁷O of atom 168", "is": "a hydroxyl's O", "neighbours_(and_how_many_O_each_metal_has)": "Ga at 1.87 Å (4 O), Ga at 1.92 Å (5 O); H at 1.004 Å", "from_the_defect_Å": 1.0, "in_the_perfect_film": "Ga at 1.86 Å (4 O), Ga at 1.95 Å (5 O), Ga at 1.97 Å (4 O)", "moved_from_there_Å": 0.68, "in_the_perfect_film_in_r²SCAN": {"C_Q_MHz": 5.86, "η": 0.72}, "C_Q_MHz": {"r²SCAN": 6.5, "LAK": 6.27, "HSE06": 6.67}, "η": {"r²SCAN": 0.6, "LAK": 0.71, "HSE06": 0.58}}, {"nucleus": "⁷¹Ga of atom 42", "is": "the nearest metal to an H on metal", "neighbours": "O at 1.83, 1.84 and 1.90 Å; H at 1.64 Å; nearest metal Zn at 2.84 Å", "from_the_defect_Å": 1.64, "in_the_perfect_film": "O at 1.83, 1.84, 1.85 and 1.90 Å; nearest metal Zn at 2.79 Å", "moved_from_there_Å": 0.11, "in_the_perfect_film_in_r²SCAN": {"C_Q_MHz": 19.2, "η": 0.64}, "C_Q_MHz": {"r²SCAN": 19.1, "LAK": 19.1, "HSE06": 19.9}, "η": {"r²SCAN": 0.62, "LAK": 0.61, "HSE06": 0.6}}], "other_atoms_within_4_Å": {"columns": "the atom (and its neighbours), its distance from the defect in Å, C_Q in MHz in the perfect film in r²SCAN, the same here in r²SCAN, LAK and HSE06, and η here in r²SCAN", "rows": ["O 121 (InGa, was InGa2) 1.69 5.52 -4.70 -4.44 -4.92 0.48", "Ga 37 (4 O and 1 H, was 4 O) 1.78 23.9 17.8 18.0 18.3 0.20", "Zn 65 (4 O and 1 H, was 5 O) 2.08 -36.3 -39.8 -40.0 -41.6 0.87", "O 145 (In2Ga2, was In2Ga) 2.19 5.60 2.92 2.83 2.94 0.83", "Ga 41 (4 O) 2.40 -24.0 -11.0 -11.1 -11.5 0.41", "O 143 (InGa2Zn) 2.55 4.30 3.80 3.59 3.94 0.94", "O 122 (In2GaZn) 2.55 5.00 4.13 3.87 4.32 0.59", "O 101 (InGa2, was In2Ga2) 2.57 2.08 4.29 4.01 4.48 0.49", "Ga 46 (5 O) 2.62 -8.6 6.5 6.6 6.7 0.37", "O 141 (InGaZn) 2.66 4.63 5.50 5.09 5.74 0.13", "O 123 (InGaZn) 2.75 5.23 4.93 4.65 5.05 0.37", "O 130 (In2Ga) 2.76 5.35 5.59 5.24 5.80 0.34", "Ga 48 (4 O) 2.80 -20.9 21.2 21.2 22.0 0.21", "In 6 (5 O) 2.94 131 206 202 215 0.28", "O 156 (Ga2Zn) 2.96 3.70 4.82 4.47 5.00 0.86", "O 127 (In2Zn) 3.04 4.33 5.67 5.24 5.91 0.32", "O 74 (GaZn2) 3.04 4.74 5.43 5.03 5.61 0.43", "O 139 (Ga2Zn2) 3.10 -3.18 -3.23 -3.13 -3.35 0.61", "Zn 60 (4 O) 3.13 -32.2 -28.2 -28.3 -29.7 0.81", "O 151 (InGa2Zn, was Ga2Zn) 3.22 -3.13 -3.59 -3.42 -3.72 0.06", "O 93 (GaZn3) 3.33 2.80 2.63 2.47 2.68 0.64", "O 77 (In2Ga, was In3Ga) 3.40 2.72 -4.15 -3.89 -4.34 0.72", "O 132 (InGaZn) 3.44 3.69 4.53 4.16 4.77 0.66", "Ga 53 (4 O) 3.49 -13.2 -15.3 -15.3 -16.0 0.76", "O 147 (In2Ga) 3.53 4.59 -2.93 -2.71 -3.11 0.57", "Ga 44 (4 O, was 5 O) 3.55 18.7 20.2 20.5 21.0 0.67", "Ga 45 (4 O) 3.55 20.3 17.6 17.7 18.4 0.53", "Zn 62 (4 O) 3.66 30.3 29.7 30.2 30.2 0.16", "O 152 (InGa2) 3.81 6.13 5.61 5.25 5.83 0.43", "In 22 (6 O) 3.95 140 183 181 -193 0.99", "In 35 (5 O) 3.97 270 238 235 252 0.43"]}, "run_times": ["r²SCAN ground state, with core levels and field gradients, in VASP, 2 runs (171 to 172 atoms): 644 to 803 s each on 16 vCPUs (AMD EPYC, Intel Xeon).", "LAK ground state, with core levels and field gradients, in VASP (172 atoms): 986 s on 16 vCPUs (Intel Xeon).", "HSE06 ground state, with core levels and field gradients, in VASP (172 atoms): 3,203 s on 16 vCPUs (AMD EPYC)."]}